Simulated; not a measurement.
{"formula": "K3Na2LiTeO6", "space_group": "Cc", "property": "Seebeck coefficient against doping and temperature", "of": {"carriers": "electrons"}, "method": {"name": "Boltzmann equation at a constant relaxation time, on HSE06's bands with spin–orbit coupling, as our own script fitted them to its levels and r²SCAN's", "program": "The DFT code and BoltzTraP2 26.3.1", "known_error": "In our only tests with gaps over 1 eV in r²SCAN, on three oxides and TiCoSb, whose gaps reach 2.2 eV, it fell short of all 14 measured coefficients, typically by a third."}, "notes": ["BoltzTraP2 interpolated the bands from 120 k-points that symmetry leaves distinct, and misses further points near the edges by about 1 meV.", "Each mass is that of one parabolic band with as many electrons and the same conductivity or Seebeck coefficient.", "The values without an axis are for grains of all orientations side by side. In so low a symmetry the axes are the conductivity's principal ones, which are found anew at each doping and temperature.", "While one sign of carrier conducts, the coefficient depends on how the relaxation time changes with energy, and not on its length. The second set of values has scattering in proportion to the density of states, which in doped crystals missed measurements by more, nearly always falling short, and sometimes had the wrong sign.", "The highest power factor is sought among the dopings of 10¹⁷ to 10²¹ per cm³ that give the coefficient the carriers' own sign, and leave the Fermi level within 0.5 eV of the gap.", "Doping only moves the Fermi level in the static crystal's bands, which is crude at 10²¹ per cm³. Phonon drag and polarons are left out, and whether the crystal can be so doped or so heated isn't calculated.", "The remaining notes are on the crystal's structure and ground state.", "The gap in r²SCAN is typically 20 to 30% too narrow, by our tests."], "caution": "Some of these results are doubtful; see the notes after them.", "structure": {"cell": {"a": 9.238, "b": 11.909, "c": 6.761, "beta": 93.7}, "sites": [["K", "4a", 0, 0.0167, 0], ["K", "4a", 0.1476, 0.4598, 0.5343], ["K", "4a", 0.3294, 0.0485, 0.3464], ["Na", "4a", 0.0476, 0.2709, 0.8826], ["Na", "4a", 0.2443, 0.2854, 0.1854], ["Li", "4a", 0.1368, 0.2196, 0.5323], ["Te", "4a", 0.3892, 0.2426, 0.781], ["O", "4a", 0.0025, 0.3799, 0.1805], ["O", "4a", 0.0637, 0.1627, 0.2823], ["O", "4a", 0.2136, 0.1473, 0.7699], ["O", "4a", 0.2771, 0.3673, 0.878], ["O", "4a", 0.3323, 0.2874, 0.507], ["O", "4a", 0.4469, 0.1996, 0.0552]], "relaxed_in": "r²SCAN", "starting_structure": "a measured one from the Crystallography Open Database"}, "values": {"net_doping_per_cm3": [1e+18, 1e+19, 1e+20, 1e+21], "seebeck_coefficient_microvolt_per_K": {"300 K": [-391, -202, -63, null], "600 K": [-482, -286, -116, null], "900 K": [-535, -339, -157, null]}, "seebeck_coefficient_with_scattering_by_density_of_states_microvolt_per_K": {"300 K": [-342, -159, -39, null], "600 K": [-432, -239, -79, null], "900 K": [-484, -289, -113, null]}, "seebeck_coefficient_by_axis_microvolt_per_K": {"best conducting": {"300 K": [-392, -202, -63, null], "600 K": [-482, -287, -116, null], "900 K": [-536, -339, -157, null]}, "second": {"300 K": [-391, -202, -63, null], "600 K": [-481, -286, -116, null], "900 K": [-535, -339, -157, null]}, "third": {"300 K": [-391, -202, -63, null], "600 K": [-482, -286, -115, null], "900 K": [-535, -338, -156, null]}}, "conductivity_over_relaxation_time_1e18_per_ohm_m_s": {"300 K": [0.061, 0.61, 5.8, null], "600 K": [0.059, 0.59, 5.7, null], "900 K": [0.057, 0.57, 5.5, null]}, "conductivity_over_relaxation_time_by_axis_1e18_per_ohm_m_s": {"best conducting": {"300 K": [0.062, 0.62, 5.9, null], "600 K": [0.061, 0.6, 5.8, null], "900 K": [0.059, 0.59, 5.7, null]}, "second": {"300 K": [0.061, 0.6, 5.7, null], "600 K": [0.059, 0.58, 5.6, null], "900 K": [0.057, 0.57, 5.5, null]}, "third": {"300 K": [0.06, 0.6, 5.7, null], "600 K": [0.059, 0.58, 5.6, null], "900 K": [0.057, 0.57, 5.5, null]}}, "fermi_level_above_the_conduction_band_bottom_eV": {"300 K": [-0.05, 0.02, 0.17, null], "600 K": [-0.16, -0.03, 0.15, null], "900 K": [-0.29, -0.1, 0.13, null]}, "conductivity_mass_in_electron_masses": {"300 K": [0.46, 0.46, 0.49, null], "600 K": [0.48, 0.48, 0.5, null], "900 K": [0.49, 0.49, 0.51, null]}, "seebeck_mass_in_electron_masses": {"300 K": [0.45, 0.45, 0.46, null], "600 K": [0.46, 0.46, 0.46, null], "900 K": [0.46, 0.46, 0.47, null]}, "highest_power_factor_over_relaxation_time_1e10_W_per_m_K2_s": {"300 K": 2.8, "600 K": 7.7, "900 K": 14}, "doping_at_that_power_factor_per_cm3": {"300 K": 3e+19, "600 K": 7e+19, "900 K": 1e+20}, "seebeck_coefficient_at_that_power_factor_microvolt_per_K": {"300 K": -131, "600 K": -135, "900 K": -136}, "gap_of_these_bands_eV": 4.16}, "ground_state": {"method": "r²SCAN", "program": "dft", "energy_above_hull_meV_per_atom": 0, "magnetic_order": "none"}, "notes_on_the_results": {"notes": ["The bands are r²SCAN's, corrected by a fit to HSE06's own levels at 36 k-points. Near the edges the fit misses a point that is left out of it by about 1 meV, on average.", "The bands have a gap of 4.16 eV, against a gap of 3.11 eV in r²SCAN with spin–orbit coupling.", "Within 0.3 eV of their bottom, the conduction bands have minima at Γ (one valley).", "A null Seebeck coefficient at one doping is where the Fermi level would lie over 0.5 eV beyond the gap, which wasn't calculated."]}, "run_times": {"this_property": ["r²SCAN+SOC single point with band energies, 5 runs (26 atoms, 24 k-points): from 29 s (bands at 6 k-points) to 2.1 min (bands at 77 k-points) on 16 vCPUs (Intel Xeon), summing to 6.1 min.", "Gaussian-process model of a hybrid's correction to the bands, 3 runs: 1 to 2 s each on 4 vCPUs (AMD EPYC), summing to 4 s.", "HSE06+SOC single point with band energies, 4 runs (26 atoms, 12 k-points, light settings): from 3.8 min (bands at 6 k-points) to 5.7 min (bands at 9 k-points) on 32 vCPUs (Intel Xeon), summing to 18 min.", "BoltzTraP2, band interpolation and Boltzmann transport (26 atoms, 36 bands, 120 irreducible k-points): 10 s on 4 vCPUs (AMD EPYC).", "BoltzTraP2, band interpolation and search for valleys (26 atoms, 36 bands, 120 irreducible k-points): 3 s on 4 vCPUs (AMD EPYC).", "Together these used 11 vCPU-hours."]}}